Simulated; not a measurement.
{"formula": "CsTl2PaI8", "space_group": "P2/m", "property": "electric field gradients and quadrupole couplings", "method": {"name": "r²SCAN+rVV10", "program": "dft", "known_error": "In our tests on 74 crystals, 83 quadrupole couplings of various elements lay typically 10% from the measured ones, and within 25% four times in five, though small ones can be far off."}, "notes": ["The gradients are for atoms at rest. Vzz is the tensor's principal value of largest size. A coupling is the size of eQVzz/h, for the isotope's tabulated quadrupole moment Q (Stone, IAEA, INDC(NDS)-0833, 2021). A site's number counts its element's sites in the structure's order. The gradients are calculated with harder PAW data than usual, which can change the gradients at elements other than Pa by about a tenth.", "Spin–orbit coupling is left out, which can move the gradients at and beside Tl, Pa and I. In our tests it moved some heavy elements' by next to nothing, and Bi's in Bi₂Se₃ by over half.", "The remaining notes are on the crystal's structure and ground state.", "Few compounds of Pa have been made, so a missing competing phase is likelier than usual.", "Where empty 5f levels set the gap, that in r²SCAN+rVV10 can be far narrower than a hybrid functional's, and we haven't tested it against measurement.", "With spin–orbit coupling a gap in r²SCAN+rVV10 is usually too narrow, so it needn't be nearer the real one than the gap without."], "caution": "Some of these results are doubtful; see the notes after them.", "structure": {"cell": {"a": 6.967, "b": 10.791, "c": 8.29, "beta": 117.03}, "sites": [["Cs", "1a", 0, 0, 0], ["Tl", "2l", 0.5, 0.2201, 0.5], ["Pa", "1b", 0, 0.5, 0], ["I", "2m", 0.6222, 0, 0.2936], ["I", "2n", 0.4634, 0.5, 0.2362], ["I", "4o", 0.0466, 0.305, 0.7691]], "relaxed_in": "r²SCAN+rVV10", "starting_structure": "a calculated one from the Alexandria database"}, "values": {"sites": {"Cs": {"Vzz_1e21_V_per_m2": -4.4, "asymmetry": 0.43, "isotope": "133Cs", "quadrupole_coupling_size_MHz": 0.365, "highest_NQR_line_MHz": 0.077}, "Tl": {"Vzz_1e21_V_per_m2": 14.9, "asymmetry": 0.5}, "Pa": {"Vzz_1e21_V_per_m2": -8.17, "asymmetry": 0.63, "Vzz_axis": "at 25° to its shortest bond (to I)"}, "I1": {"Vzz_1e21_V_per_m2": -10.6, "asymmetry": 0.12, "isotope": "127I", "quadrupole_coupling_size_MHz": 176, "highest_NQR_line_MHz": 52.6}, "I2": {"Vzz_1e21_V_per_m2": 9.04, "asymmetry": 0.8, "isotope": "127I", "quadrupole_coupling_size_MHz": 150, "highest_NQR_line_MHz": 41.1}, "I3": {"Vzz_1e21_V_per_m2": 11.6, "asymmetry": 0.51, "isotope": "127I", "quadrupole_coupling_size_MHz": 193, "highest_NQR_line_MHz": 55.3}}}, "ground_state": {"method": "r²SCAN+rVV10", "program": "dft", "energy_above_hull_meV_per_atom": 53, "magnetic_order": "none"}, "notes_on_the_results": {"notes": ["Where the asymmetry is near 1, Vzz's sign and axis say little.", "The remaining notes are on the crystal's structure and ground state.", "The crystal's relaxation moved far from the starting structure.", "The crystal's strongest bonds, judged by their lengths, formed layers before its relaxation, and now form a three-dimensional network."]}, "run_times": {"this_property": ["r²SCAN+rVV10 single point with electric field gradients (12 atoms, 72 k-points, 800 eV cutoff): 98 s on 16 vCPUs (Intel Xeon)."]}}